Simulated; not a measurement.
{"formula": "BaTeS3", "space_group": "Pnma", "property": "point defect", "of": {"defect": "interstitial Ba"}, "method": {"name": "r²SCAN+rVV10 supercell at one k-point, searched from several starting structures in PBEsol, corrected for its size, and set against HSE06's band edges", "program": "VASP 6.6.1, with our DFT code for the band edges and the permittivity, and pydefect 0.10.1 for the correction"}, "notes": ["Charges from +2 to 0 were calculated, in a supercell of 60 atoms whose images lie 10.2 Å apart. There, at one mean-value k-point, away from Γ, VASP relaxed seven defect structures with PBEsol, and then, with r²SCAN+rVV10, the best at each charge that the defect held. A relaxation stops, often at its first step in the second functional, once it is predicted to gain under 4 meV more in the first or 8 meV in the second, and that gain is counted. One that runs out of steps may have up to 50 meV left. The size correction (after Kumagai and Oba) uses a static permittivity of 11.0 to 17.4 by axis.", "Only its likeliest places were calculated, so a lower one may have been missed. Only the nearest neighbours are listed, so longer bonds may be left out. HSE06 often makes so wide a gap too narrow, by a few tenths of an eV or, in the widest, by over 2 eV, so levels may lie further from one edge or both than is given, and one just inside the true gap may be missed. The edges' error also passes into the formation energies of charged states, and of those with a shallow or localised carrier.", "The remaining notes are on the crystal's structure and ground state.", "The gap in r²SCAN+rVV10 is typically 20 to 30% too narrow, by our tests."], "caution": "Some of these results are doubtful; see the notes after them.", "structure": {"cell": {"a": 7.435, "b": 6.912, "c": 10.981}, "sites": [["Ba", "4c", 0.245, 0.25, 0.0869], ["Te", "4c", 0.4767, 0.25, 0.7552], ["S", "4c", 0.1309, 0.25, 0.5556], ["S", "8d", 0.1232, 0.514, 0.8416]], "relaxed_in": "r²SCAN+rVV10", "starting_structure": "a calculated one from the Materials Project"}, "values": {"host_band_gap_eV": 2.68, "stable_charges": [2, 0], "further_charges_may_be_stable": true, "transition_levels": [{"charges": "+2/0", "above_valence_band_eV": 1.49, "below_conduction_band_eV": 1.19}], "formation_energy_with_fermi_level_at_valence_band_top_eV": {"+2": 0.96, "+1": 2.68, "0": 3.94}, "formation_energy_with_fermi_level_in_mid_gap_eV": 3.64, "growth_for_these_energies": {"favours_the_defect": "most", "chemical_potentials_from_elements_at_0_K_eV": {"Ba": -4.62}, "in_equilibrium_with": ["elemental Te", "solid BaS from the Materials Project"]}, "opposite_growth": {"chemical_potentials_from_elements_at_0_K_eV": {"Ba": -5.45}, "in_equilibrium_with": ["elemental S", "elemental Te"], "adds_to_formation_energy_eV": 0.82}, "capture_of_a_carrier": {"charge_before": 1, "captures": "electron", "zero_phonon_line_eV": 1.42, "relaxation_energy_eV": 0.67, "mean_phonon_energy_meV": 18, "huang_rhys_factor": 36.9, "classical_barrier_to_nonradiative_capture_eV": 0.21, "emission_peak_if_radiative_eV": 0.75, "emission_width_at_300_K_eV": 0.45}}, "ground_state": {"method": "r²SCAN+rVV10", "program": "our DFT code", "energy_above_hull_meV_per_atom": 0, "magnetic_order": "none"}, "notes_on_the_results": {"notes": ["Aligned by the mean electrostatic potential, HSE06's valence-band top lies 0.33 eV below r²SCAN+rVV10's, and its conduction-band bottom 0.25 eV above r²SCAN+rVV10's, whose gap is 2.11 eV with the supercell's settings. These values leave out spin–orbit coupling, which narrows the ground state's gap by 0.03 eV. Unless it is said below, a deep level stays put while those edges move, so its depth changes by that edge's shift.", "The level (+2/0) takes more than one electron at once (negative U), and there the charge +1 lies 0.23 eV higher.", "At a charge of +2, it has 7 S at 2.91 to 3.33 Å, 1 Ba at 3.44 Å and 1 Te at 3.52 Å, and one Ba atom has moved 1.1 Å away from it. At a charge of 0, it has 7 S at 2.84 to 3.25 Å and 1 Ba at 3.44 Å, and one S atom has moved 1.5 Å off its site.", "From its element at 0 K, whatever else that would form, it costs 4.62 eV less.", "At a charge of +1 the defect can capture an electron from the conduction-band bottom, which frees 1.42 eV. The atoms then move, by 5.4 amu^½ Å in mass-weighted distance, and give 0.67 eV to phonons, so the emission peaks at 0.75 eV. Of that relaxation, 0.11 eV is the correction for the cell's size, mostly for the ions' polarisation beyond it. The motion and its forces are only those within the cell. By the forces that set off that motion, the phonons' mean energy is 18 meV, and so the Huang–Rhys factor is 37. That makes the band 0.26 eV wide at half its height in the cold, and 0.45 eV at 300 K. The two states' parabolas cross 0.21 eV up, which is the classical barrier to capture without light. Any error in HSE06's gap passes into these energies. This capture is at the level (+1/0), 1.26 eV above the valence-band top and 1.42 eV below the conduction-band bottom. That isn't among the levels above, since the state at a charge of +1 misses being stable by 0.23 eV where it comes nearest. In that state, with one unpaired electron and 75% of the atoms' spin on one Te and one S, it has 7 S at 2.87 to 3.27 Å and 1 Ba at 3.46 Å, and one Ba atom has moved 1.2 Å away from it. Stiff modes rule the phonons' mean energy, so the Huang–Rhys factor is a lower bound. The electron is taken from its band's edge, though by this method it first traps itself in this crystal, by 0.16 eV, which would lower the zero-phonon line by as much. In our tests in GaN, this method's emission peaks were 0.15 to 0.9 eV too low.", "No run was made at a negative charge, since the search stops where PBEsol shows no level of the defect's own for more electrons, so such a state isn't ruled out."], "on_the_method": {"known_error": "This sort of defect wasn't checked systematically, but donors' levels deeper than 0.1 eV were 0.4 eV from measured ones on average, and anion vacancies' 0.6 eV; formation energies were 0.5 eV off for Schottky and Frenkel pairs, nearly all in halides, and a like calculation of neutral oxygen vacancies was 0.8 eV off."}}, "run_times": {"this_property": ["Our DFT code, r²SCAN single point, 2 runs (20 atoms): 11 s (24 k-points) and 19 s (72 k-points) on 4 vCPUs (AMD EPYC).", "Our DFT code, r²SCAN single point with band energies, 2 runs (20 atoms, 24 k-points): 7 s (bands at 16 k-points) and 10 s (bands at 44 k-points) on 16 vCPUs (AMD EPYC).", "Our DFT code, r²SCAN single point with band energies (20 atoms, 24 k-points, bands at 14 k-points): 16 s on 4 vCPUs (AMD EPYC).", "Our DFT code, HSE06 single point with band energies (20 atoms, 24 k-points, bands at 3 k-points): 2.4 min on 32 vCPUs (AMD EPYC).", "Our DFT code, r²SCAN single point with band energies (20 atoms, 54 k-points, bands at 4 k-points): 27 s on 4 vCPUs (AMD EPYC).", "Our DFT code, r²SCAN DFPT Γ-point phonons, permittivity and Born charges with their ground state (20 atoms, 36 k-points, 75-point k-mesh for the density and further k-points of its own for the field's response): 2.1 min on 16 vCPUs (AMD EPYC).", "Our DFT code, r²SCAN DFPT Γ-point phonons with their ground state (20 atoms, 96 k-points): 2.2 min on 16 vCPUs (AMD EPYC).", "pydefect, finite-size charge corrections, 8 runs: 2 s each on 4 vCPUs (Intel Xeon), summing to 16 s.", "Its runs, timed or not, include those on the perfect crystal, and any on an element, but not those behind its hull of competing phases."]}}